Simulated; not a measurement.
{"formula": "Sn4Te3Se", "space_group": "Cmmm", "property": "surface energy and work function", "of": {"face": "(0 1 0)", "terminations": ["Sn2TeSe, with Sn2Te2 at 3.12 Å beneath it as cut", "Sn2Te2, with Sn2TeSe at 3.12 Å beneath it as cut"]}, "method": {"name": "r²SCAN+rVV10 on a slab", "program": "dft", "known_error": "In our r²SCAN tests, work functions were 0.2 eV too low on average and up to 0.7 (37 faces of 16 crystals), and five elements' mean surface energies within 21% of measurement; compounds' are untested."}, "notes": ["The surface stress is rough: in our test on one face of a metal, it went from 0.8 to 1.9 N/m with the mesh and the thickness.", "The cut breaks 7.7 Sn–Te (3.12 to 3.20 Å) and 2.6 Sn–Se (3.05 Å) bonds per nm², for the two new faces together.", "The slab's two sides differ, so its energy and stress are their means, and any pair of numbers is in the order of the terminations.", "The slab is bare and stoichiometric. A learned potential (PET-OMat) chose its cut and starting positions, from which r²SCAN+rVV10 relaxed it, with its middle held. A reconstruction may have been missed, and no other thickness was tried.", "The values leave out spin–orbit coupling."], "caution": "Some of these results are doubtful; see the notes after them.", "structure": {"cell": {"a": 8.828, "b": 12.493, "c": 4.419}, "sites": [["Sn", "4g", 0.239, 0, 0], ["Sn", "4j", 0, 0.2441, 0.5], ["Te", "2c", 0.5, 0, 0.5], ["Te", "4e", 0.25, 0.25, 0], ["Se", "2d", 0, 0, 0.5]], "relaxed_in": "r²SCAN+rVV10", "starting_structure": "a calculated one from the Alexandria database", "slab": {"atoms": 16, "thickness_A": 12.5, "surface_cell": {"a": 4.42, "b": 8.83, "gamma": 90.0}}}, "values": {"mean_surface_energy_J_per_m2": 0.33, "work_function_eV": null, "mean_tensile_surface_stress_averaged_over_directions_N_per_m": -0.2, "outer_atoms_move_out_from_slab_middle_A": [{"Sn": -0.16, "Te": -0.16, "Se": -0.25}, {"Sn": -0.25, "Te": -0.08}]}, "ground_state": {"method": "r²SCAN+rVV10", "program": "dft", "energy_above_hull_meV_per_atom": 23, "magnetic_order": "none"}, "notes_on_the_results": {"notes": ["The crystal has next to no gap, but the slab has one of 0.52 eV, and its Fermi level is taken at the middle of that. So its levels are unreliable, and aren't given as values.", "The atoms of so soft a crystal can stay where the learned potential left them, with forces under the limit, so the outer atoms' moves are unsure.", "Another cut of this face gives 0.41 J/m².", "The remaining notes are on the crystal's structure and ground state.", "The ground state's bands, in r²SCAN+rVV10, touch or overlap only slightly, and that functional can close a real gap."]}, "run_times": {"this_property": ["The learned potential PET-OMat, first guess at the structure, which DFT may not use (8 atoms): 7 s on 4 vCPUs (Intel Xeon).", "The learned potential PET-OMat, screening and relaxations of candidate slabs, 3 runs (at most 112 atoms): from 37 s (1 face) to 3.2 min (13 faces) on 16 vCPUs, summing to 4.5 min.", "r²SCAN+rVV10 relaxation in a fixed cell, 6 runs (cell with vacuum): from 36 s (16 atoms, 45 k-points, 4 steps) to 1.9 min (32 atoms, 25 k-points, 5 steps) on 16 vCPUs (Intel Xeon), summing to 6.1 min.", "r²SCAN+rVV10 single point, 10 runs: from 14 s (8 atoms, 960 k-points) to 85 s (16 atoms, 104 k-points, cell with vacuum) on 16 vCPUs, summing to 7.3 min.", "r²SCAN+rVV10 single point with band energies, 5 runs (cell with vacuum): from 29 s to 2.1 min (both of those: 24 atoms, 64 k-points, bands at 13 k-points) on 16 vCPUs, summing to 5.2 min.", "Together these used 6.2 vCPU-hours.", "These runs were for 6 cuts of its faces together."]}}